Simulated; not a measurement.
{"formula": "PtO(PO4)", "space_group": "C2/c", "property": "plasma frequency and Fermi velocity", "method": {"name": "r²SCAN", "program": "The DFT code and BoltzTraP2 26.3.1", "known_error": "In our tests on 28 metals, its plasma frequencies missed the measured ones by 13% in the median and were mostly too high, most of all in the magnets Fe and FeSn, at 1.7 and 2.6 times the measured."}, "notes": ["BoltzTraP2 interpolated the bands from 8678 irreducible k-points. The sums over the Fermi surface are at 300 K, without spin–orbit coupling. The plasma frequency is Drude's, unscreened. All electrons are taken to have one mean free path λ, which isn't calculated. Correlations that make electrons heavier are left out."], "caution": "Some of these results are doubtful; see the notes after them.", "values": {"plasma_frequency_eV": 1.54, "rms_fermi_velocity_1e5_m_per_s": 2.27, "resistivity_times_mean_free_path_1e-16_ohm_m2": 55.5, "lowest_plasma_frequency_eV": 0.6, "highest_plasma_frequency_eV": 2.51, "resistivity_times_mean_free_path_along_best_axis_1e-16_ohm_m2": 23.2, "resistivity_times_mean_free_path_along_worst_axis_1e-16_ohm_m2": 185}, "structure": {"cell": {"a": 7.186, "b": 7.204, "c": 7.126, "beta": 119.67}, "sites": [["Pt", "4a", 0, 0, 0], ["P", "4e", 0, 0.3814, 0.25], ["O", "4e", 0, 0.9014, 0.25], ["O", "8f", 0.0173, 0.2665, 0.439], ["O", "8f", 0.1871, 0.479, 0.8341]], "relaxed_in": "r²SCAN", "starting_structure": "a calculated one from the Alexandria database"}, "ground_state": {"method": "r²SCAN", "program": "dft", "energy_above_hull_meV_per_atom": 108, "magnetic_order": "none"}, "notes_on_the_results": {"notes": ["The plasma frequency is 2.51 eV at 2° from c, 0.71 at 2° from the normal to the bc plane and 0.60 along b, with a root mean square of 1.54. On their own k-mesh, these sums have 0.20 states per eV and atom at the Fermi level.", "The resistivity times λ is 23.2 × 10⁻¹⁶ Ω m² along c, 181 normal to the bc plane and 185 along b, with a harmonic mean of 55.5.", "Its free electrons move almost only along one direction. Such a metal often opens a gap by a Peierls distortion, which needs a larger cell or less symmetry than the relaxation allows.", "The remaining notes are on the crystal's structure and ground state.", "Spin–orbit coupling takes the ground state's density of states at the Fermi level from 0.22 to 0.12 per eV per atom."]}, "run_times": {"this_property": ["r²SCAN single point with band energies, 15 runs (14 atoms, 288 k-points): from 14 s (bands at 160 k-points) to 31 s (bands at 1,447 k-points) on 16 vCPUs (AMD EPYC), summing to 5.7 min.", "BoltzTraP2, band interpolation and Boltzmann transport, 4 runs (14 atoms): from 4 s (5 bands, 160 irreducible k-points) to 51 s (6 bands, 2,713 irreducible k-points) on 4 vCPUs (AMD EPYC), summing to 70 s.", "BoltzTraP2, band interpolation and Boltzmann transport (14 atoms, 6 bands, 8,678 irreducible k-points): 4.1 min on 32 vCPUs (AMD EPYC).", "Together these used 3.8 vCPU-hours."]}}